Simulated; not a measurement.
{"formula": "Ag2CdSnSe3S", "space_group": "Cm", "property": "surface energy and band edges", "of": {"face": "(1 1 -2)", "terminations": ["Ag, with S at 0.50 Å beneath it as cut", "Se, with Sn at 0.46 Å, Se at 0.95 Å and Ag at 1.14 Å beneath it as cut"]}, "method": {"name": "r²SCAN+rVV10 on a slab, with HSE06 for the band edges that are marked so", "program": "dft", "known_error": "In our tests on ten faces, ionisation energies were on average 0.4 eV off in HSE06 and 0.8 in r²SCAN, and up to 1.1 and 1.7 too low (MgO), and seven faces' affinities 0.3 and 0.4 eV off on average, and up to 0.9 and 1.2; the surface energy is untested."}, "notes": ["The cut breaks 4.7 Ag–Se (2.63 to 2.64 Å), 1.6 Ag–S (2.49 Å), 1.6 Cd–Se (2.66 Å) and 1.6 Sn–Se (2.55 Å) bonds per nm², for the two new faces together.", "The slab's two sides differ, so its energy and stress are their means, and any pair of numbers is in the order of the terminations.", "The slab is bare and stoichiometric. A learned potential (PET-OMat) chose its cut and starting positions, from which r²SCAN+rVV10 relaxed it, with its middle held. A reconstruction may have been missed.", "The values leave out spin–orbit coupling.", "The remaining notes are on the crystal's structure and ground state.", "r²SCAN+rVV10 puts Cu's and Ag's filled d levels too high, so such a compound's gap is typically 0.6 to 1.1 eV too narrow, and can close."], "caution": "Some of these results are doubtful; see the notes after them.", "values": {"mean_surface_energy_J_per_m2": 0.48, "ionisation_energy_eV": [5.6, 5.46], "electron_affinity_eV": [5.36, 5.22], "ionisation_energy_hse06_eV": [5.98, 5.78], "electron_affinity_hse06_eV": [5.15, 4.96], "mean_tensile_surface_stress_averaged_over_directions_N_per_m": 0.4, "outer_atoms_move_out_from_slab_middle_A": [{"Ag": -1.1}, {"Se": -0.2}]}, "structure": {"cell": {"a": 8.29, "b": 8.4, "c": 7.368, "beta": 123.9}, "sites": [["Ag", "4b", 0, 0.2329, 0], ["Cd", "2a", 0.4971, 0, 0.4806], ["Sn", "2a", 1.0028, 0, 0.4867], ["Se", "2a", 0.6324, 0, 0.2278], ["Se", "4b", 0.1202, 0.2434, 0.7351], ["S", "2a", 0.1245, 0, 0.253]], "relaxed_in": "r²SCAN+rVV10", "starting_structure": "a calculated one from the Open Quantum Materials Database", "slab": {"atoms": 48, "thickness_A": 20.1, "surface_cell": {"a": 5.9, "b": 11.15, "gamma": 75.1}}}, "ground_state": {"method": "r²SCAN+rVV10", "program": "dft", "energy_above_hull_meV_per_atom": 18, "magnetic_order": "none"}, "notes_on_the_results": {"notes": ["Relaxing moves Ag atoms by up to 1.3 Å, so the values are of a face that has rearranged, and may no longer end as it was cut.", "Another cut of this face, which the learned potential puts about as low or lower, wasn't calculated to the end or failed a check."]}, "run_times": {"this_property": ["The learned potential PET-OMat, first guess at the structure, which DFT may not use (8 atoms): 7 s on 4 vCPUs (AMD EPYC).", "The learned potential PET-OMat, screening and relaxations of candidate slabs, 4 runs (at most 128 atoms): from 49 s (1 face) to 2.3 min (13 faces) on 16 vCPUs, summing to 5.5 min.", "r²SCAN+rVV10 single point, 18 runs: from 17 s (32 atoms, 6 k-points, cell with vacuum) to 8.5 min (96 atoms, 25 k-points, cell with vacuum) on 16 vCPUs (AMD EPYC), summing to 39 min.", "r²SCAN+rVV10 single point, 4 runs (8 atoms): from 33 s (144 k-points) to 72 s (165 k-points) on 4 vCPUs, summing to 3.0 min.", "r²SCAN+rVV10 relaxation in a fixed cell, 5 runs (cell with vacuum): from 38 s (32 atoms, 8 k-points, 6 steps) to 2.0 min (48 atoms, 8 k-points, 6 steps) on 16 vCPUs (AMD EPYC), summing to 6.0 min.", "r²SCAN+rVV10 single point with band energies, 2 runs (48 atoms, 15 k-points, bands at 22 k-points, cell with vacuum): 2.5 to 2.6 min each on 16 vCPUs (AMD EPYC).", "r²SCAN+rVV10 single point with band energies, 2 runs (8 atoms, bands at 1 k-point): 29 s (75 k-points) and 38 s (100 k-points) on 4 vCPUs (Intel Xeon).", "HSE06 single point with band energies, 2 runs (8 atoms, 75 k-points): 35 s (bands at 5 k-points) and 36 s (bands at 1 k-point) on 16 vCPUs.", "HSE06 single point, 3 runs: from 51 s (8 atoms, 75 k-points) to 26 min (32 atoms, 6 k-points, cell with vacuum) on 16 vCPUs (AMD EPYC), summing to 45 min.", "Together these used 28 vCPU-hours.", "These runs were for 6 cuts of its faces together."]}}